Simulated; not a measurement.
{"formula": "V3Au", "space_group": "Cmmm", "property": "relaxed structure and formation energy", "method": {"name": "r²SCAN", "program": "our DFT code", "known_error": "On magnetic metals in our tests, it missed measured formation enthalpies by 0.08 eV per atom and volumes by 2% on average. Its competing phases and elements may have used any of our builds. Put on one zero, their energies agreed within 0.13 meV per atom in nine of ten, but about one magnetic run in fifty ended in another state."}, "notes": ["A learned potential took the relaxation's first steps, and DFT finished it. No distortion of lower symmetry was looked for, except any that an order of spins or orbitals brings, so the crystal may be unstable against one.", "The values with spin–orbit coupling rest on a further run, with no atom moved and the spins started along c. All the others leave it out. In our tests on six compounds, our DFT code and VASP differed by 0.01 eV per atom on average in the coupling's effect on the formation energy.", "The hull is built from a list of measured and predicted phases of these elements, in the same method. Most of those were relaxed by a learned potential and then loosely by DFT, which in a few left the potential's cell as it was.", "In our tests the cohesive energies of 22 transition metals missed by 0.4 eV per atom on average, and a compound carries its elements' errors in proportion.", "The states at the Fermi level are averaged over about 0.1 eV.", "A label such as V1 counts that element's sites, in the structure's order.", "The formation energy is relative to bcc V and fcc Au.", "r²SCAN can give a metal moments that are too large, or that the real one lacks, and can choose the wrong order."], "caution": "Some of these results are doubtful; see the notes after them.", "structure": {"cell": {"a": 3.197, "b": 4.293, "c": 8.499}, "sites": [["V", "2a", 0, 0, 0], ["V", "4l", 0, 0.5, 0.234], ["Au", "2d", 0, 0, 0.5]], "relaxed_in": "r²SCAN", "before_relaxation": {"source": "a guess, made by putting other elements into another crystal's structure, and relaxing or resizing it with learned potentials", "space_group": "Cmmm", "cell": {"a": 3.211, "b": 4.204, "c": 8.49}, "sites": [["V", "2a", 0, 0, 0], ["V", "4l", 0, 0.5, 0.2342], ["Au", "2d", 0, 0, 0.5]]}}, "values": {"formation_energy_eV_per_atom": -0.013, "energy_above_hull_meV_per_atom": 108, "cohesive_energy_eV_per_atom": 4.37, "band_gap_eV": 0.0, "states_at_fermi_level_per_eV_per_atom": 0.67, "unenhanced_sommerfeld_coefficient_mJ_per_K2_per_mol_of_atoms": 1.58, "density_g_per_cm3": 9.96, "volume_Å3_per_atom": 14.58, "magnetic_order": "antiferromagnetic", "kind_of_order_is_decided_in_this_method": true, "net_moment_μB_per_formula_unit": 0.0, "formation_energy_with_spin_orbit_eV_per_atom": -0.032, "band_gap_with_spin_orbit_eV": 0.0, "states_at_fermi_level_with_spin_orbit_per_eV_per_atom": 0.67, "dimensions_of_bonding": 3, "is_polar": false, "nearest_neighbours_Å": {"V–V": 2.55, "Au–Au": 2.68}, "neighbours": {"V1": "14 V at 2.55 to 3.20 Å", "V2": "10 V at 2.55 to 3.20 Å and 4 Au (2 at 2.77 and 2 at 3.12 Å)", "Au": "4 Au at 2.68 Å and 8 V (4 at 2.77 and 4 at 3.12 Å)"}, "lowest_mixture_of_other_formulas": [{"formula": "V7Au", "space_group": "Pm-3", "share_of_atoms": 0.769, "formation_energy_eV_per_atom": -0.071, "structure_is_by_analogy": true}, {"formula": "VAu2", "space_group": "Immm", "share_of_atoms": 0.231, "formation_energy_eV_per_atom": -0.168, "structure_is_from": "the Materials Project"}], "energy_above_that_mixture_meV_per_atom": 81}, "measured": ["Measured on V3Au (A15, Pm-3n): band gap 0 eV (a metal, no gap).", "Measured on V3Au (Pm-3m): volume 15.57 Å³/atom (diffraction)."], "notes_on_the_results": {"notes": ["The crystal lies 108 meV per atom above another structure of this formula, one from the Materials Project in space group Pm-3n. That structure has a formation energy of −0.121 eV per atom and 14.6 Å³ per atom, and is listed with 8 atoms in its primitive cell. On its own mesh of k-points, that structure's gap is zero in r²SCAN. The Materials Project or the COD lists a sample in that space group.", "The relaxed crystal is itself among the listed phases, one built by analogy with a form of Nb₃Au.", "In its magnetic order, a distortion strains the crystal by up to 0.5%, which is averaged out in the structure that is given."]}, "run_times": {"relaxation_and_ground_state": ["The learned potential PET-OMat, first guess at the structure, which DFT may not use (4 atoms): 9 s on 4 vCPUs (AMD EPYC).", "Our DFT code, r²SCAN single point, 13 runs: from 7 s (4 atoms, 800 k-points, light settings) to 45 s (8 atoms, 384 k-points, spin-polarised, light settings) on 4 vCPUs (Intel Xeon), summing to 4.9 min.", "Our DFT code, r²SCAN single point, 6 runs (8 atoms, spin-polarised): from 15 s (384 k-points, light settings) to 81 s (1,936 k-points) on 16 vCPUs (Intel Xeon), summing to 3.4 min.", "Our DFT code, r²SCAN relaxation, 6 runs (spin-polarised): from 14 s (4 atoms, 784 k-points, 7 steps) to 2.0 min (8 atoms, 1,936 k-points, 4 steps) on 16 vCPUs (Intel Xeon), summing to 4.6 min.", "Our DFT code, r²SCAN relaxation (4 atoms, 576 k-points, spin-polarised, 7 steps): 40 s on 4 vCPUs (Intel Xeon).", "Our DFT code, r²SCAN single point with band energies (8 atoms, 1,936 k-points, bands at 569 k-points, spin-polarised): 83 s on 16 vCPUs (Intel Xeon).", "Our DFT code, r²SCAN single point with density of states (8 atoms, 180 k-points, 1,440-point k-mesh for the density of states, spin-polarised): 10 s on 16 vCPUs (AMD EPYC).", "Our DFT code, r²SCAN+SOC single point with density of states (8 atoms, 180 k-points, 1,440-point k-mesh for the density of states): 1.8 min on 16 vCPUs (Intel Xeon).", "Together these used 3.4 vCPU-hours."]}}